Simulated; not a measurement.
{"formula": "K2NaInSb2", "space_group": "Cmce", "property": "effective masses", "method": {"name": "r²SCAN+rVV10 without spin–orbit coupling or phonons, as the bare bands' conductivity masses, averaged over each edge's carriers at 300 K", "program": "The DFT code and BoltzTraP2 26.3.1", "known_error": "In our tests against HSE06 with spin–orbit coupling, r²SCAN's mean masses were 8% off for the electrons of 12 semiconductors and 13% off for the holes of nine, which were mostly too light."}, "notes": ["A carrier's mass is the harmonic mean over directions.", "The distance to the next band is the least at one k-point, among the states within 0.1 eV of the edge.", "Spin–orbit coupling on its heavy atoms can change the masses markedly.", "The remaining notes are on the crystal's structure and ground state.", "Without spin–orbit coupling, a narrow gap in r²SCAN+rVV10 of a compound of Sb, Te, Hg or Tl can be too wide as well as too narrow.", "With spin–orbit coupling a gap in r²SCAN+rVV10 is usually too narrow, so it needn't be nearer the real one than the gap without."], "caution": "The crystal's structure or ground state is in some doubt; see the notes after the results.", "values": {"electron_mass_mₑ": 0.29, "electron_masses_by_direction_mₑ": {"along a": 0.24, "along c": 0.27, "along b": 0.4}, "electron_density_of_states_mass_mₑ": 0.29, "effective_density_of_conduction_states_at_300_K_per_cm3": 4e+18, "conduction_bottom_at": "Γ", "distance_to_the_next_conduction_band_eV": 0.0, "hole_mass_mₑ": 0.79, "hole_masses_by_direction_mₑ": {"along c": 0.47, "along a": 0.62, "along b": 48}, "hole_density_of_states_mass_mₑ": 1.6, "effective_density_of_valence_states_at_300_K_per_cm3": 5.1e+19, "valence_top_at": "Γ", "distance_to_the_next_valence_band_eV": 0.05}, "structure": {"cell": {"a": 13.997, "b": 16.33, "c": 6.987}, "sites": [["K", "8e", 0.25, 0.1728, 0.25], ["K", "8f", 0, 0.173, 0.7201], ["Na", "8d", 0.3815, 0, 0], ["In", "8d", 0.1326, 0, 0], ["Sb", "8e", 0.25, 0.3941, 0.25], ["Sb", "8f", 0, 0.1058, 0.2059]], "relaxed_in": "r²SCAN+rVV10", "starting_structure": "a calculated one from the Materials Project"}, "ground_state": {"method": "r²SCAN+rVV10", "program": "dft", "energy_above_hull_meV_per_atom": 0, "magnetic_order": "none"}, "notes_on_the_results": {"notes": ["The remaining notes are on the crystal's structure and ground state.", "The ground state's band edges weren't searched for again with spin–orbit coupling, so its gap with that may be too wide."]}, "run_times": {"this_property": ["r²SCAN+rVV10 single point with band energies, 6 runs (24 atoms, 16 k-points): from 14 s (bands at 20 k-points) to 88 s (bands at 320 k-points) on 16 vCPUs (AMD EPYC), summing to 5.8 min.", "BoltzTraP2, band interpolation and Boltzmann transport (24 atoms, 7 bands, 625 irreducible k-points): 8 s on 4 vCPUs (AMD EPYC).", "Together these used 93 vCPU-minutes."]}}